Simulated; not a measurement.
{"series": "Guests making the same hops into vacancies of amorphous WN, in which only the guest changes", "guest": "Ag", "host": "amorphous WN", "what": "One Ag atom on a site of W, hopping into a vacancy of that site's element beside it. A real glass needn't diffuse by vacancies, which can close up, above all when it's warm.", "method": "Plane-wave PAW DFT in our DFT code, in neutral cells at the host's own lattice, with a Gaussian smearing of 0.1 eV and no vibrational terms. r²SCAN relaxed the atoms to about 0.025 eV/Å, and ran climbing-image elastic bands to 0.06, at the one k-point (¼, ¼, ¼) and without the program's default test that a top has only one unstable direction. Its energies are single points with a search for lower electronic states, on a shifted 2×2×2 mesh, with a smooth cutoff centred on 510 eV, and are extrapolated to no smearing. PBEsol and RPBE have the same structures, scaled to the host's volume in that functional, with no relaxation or search of their own, so a very low barrier can come out negative. They start from r²SCAN's state, or for a foreign guest from V to Ni afresh, with a moment on it.", "search": "The learned potential PET-MAD-S 1.6 tried 24 random vacancies, each with up to three of its nearest like atoms. 24 stayed open at both ends of a hop with a barrier, and each took its easiest such hop. r²SCAN ran 12 of them for the host's own atom, and these are among those that it confirmed. So they aren't a fair sample of all its sites, and probably favour that atom over a guest. A guest starts from that atom's band. The potential also relaxed three bowed paths for it, and r²SCAN ran the lowest that went another way, if that was about as low. Other neighbours' hops, and the vacancy's way back round the guest, weren't tried.", "definitions": "The substitution energy is that of exchanging a host atom for the guest, with both elements as reservoirs. It and the binding count from any lower state to which the host relaxed once its atom was put back (host_settled_by_eV). A vacancy's formation energy is against its own element too. The binding is positive where the guest makes the vacancy cheaper to form. The barrier is the path's top over its start. The activation over the host's own atom is the guest's barrier, less that atom's on the same hop and less the binding. An element's reference is its crystal, relaxed in each functional: face-centred cubic Ag; body-centred cubic W. A rate is (kT/h) exp(−barrier/kT), with that prefactor assumed, for a guest that is already at the start. It ignores the hop back, and so is no rate of diffusion. Neighbours lie within 0.45 Å of the sum of the two covalent radii. Charges and volumes are Bader's, and are null where the program warned of unstable basins at or beside the guest, and for Be, whose charges proved erratic. Moments are Hirshfeld's, and in a host that is otherwise no magnet a small one on the cell alone may be an artefact. atoms_near lists those within 3.6 Å of the guest, by their x, y and z from it in Å. band is at the one k-point, and gives each image's distance of the guest from its start in Å, and its energy in eV. Of the other bands, an unfinished one was usually stopped as too high, so its top is no saddle, and one to no well ends under 0.05 eV below its top. band's_warnings are the program's own codes. estimated_change_at_a_relaxed_volume_eV comes from the pressures and the bulk modulus, and isn't included in any value.", "lab_check": "This sort of host hasn't been checked. In metallic glasses, changes between guests in the main method's mean activation over the host's own atom missed those in measured activation energies of diffusion by 105% of their size.", "known_errors": "Sites differ, and one guest's barriers in one host scatter by a median 60% of their mean. A missed path leaves a barrier too high. Twice as many bowed paths from another seed moved 48 barriers by a mean of 0.000 eV (0.0% of their mean size). Going from the one k-point to the mesh moved 1309 barriers of voids and vacancies by a mean of 0.05 eV (5% of their mean size), and a 3×3×3 mesh then moved 16 voids' barriers by a mean of 0.02 eV (1% of their mean size). VASP's r²SCAN, on the same structures, differed from 23 barriers by a mean of 0.005 eV (0.5% of their mean size). The test of a top's order left 13 voids' barriers unchanged, 12 of them in metallic glasses. Three more, in trial cells of nitrides, gave no comparison, as the repeat found a lower start. No larger cell was tried.", "the_host": {"cells": "3 periodic cells with no surface, chosen from four or five for a low energy and no strong Bragg peak, though so small a cell can be partly ordered or demixed. Learned potentials quenched them from the melt (NEP89, under 1 GPa, at about 200 and 500 K/ps; PET-MAD-S 1.6 at about 300 K/ps), with springs to keep hot anions from pairing. The learned PET-MAD-S 1.6 annealed each briefly and kept whichever of 360 or more local disturbances, swaps of unlike atoms among them, lowered it, and r²SCAN relaxed it to about zero stress. Such a glass can still settle further, and a deposited film can be more porous, less pure or crystalline.", "atoms_in_a_cell": {"N": 56, "W": 56}, "in_r²SCAN_without_spin": {"density_g_cm3": 14.01, "one_cell's_rough_bulk_modulus_GPa": 280, "states_at_the_Fermi_level_per_eV_and_atom": 0.3, "mean_Bader_charges_e": {"N": -1.47, "W": 1.47}}}, "over_the_hops": {"on_W_sites": {"substitution_energy_eV": {"count": 4, "mean": {"r²SCAN": 2.2, "PBEsol": 2.36, "RPBE": 2.05}, "r²SCAN's_range": [1.78, 3.12], "r²SCAN's_standard_error": 0.31, "methods'_agreement_beyond_0.05_eV": {"on_each_member's_sign": {"agree": 4, "disagree": 0}, "on_each_pair's_order": {"agree": 4, "disagree": 2}}}, "binding_to_the_vacancy_eV": {"count": 2, "mean": {"r²SCAN": 0.14, "PBEsol": 0.19, "RPBE": 0.08}, "r²SCAN's_range": [-0.14, 0.41], "r²SCAN's_standard_error": 0.28, "methods'_agreement_beyond_0.05_eV": {"on_each_member's_sign": {"agree": 2, "disagree": 0}, "on_each_pair's_order": {"agree": 1, "disagree": 0}}}, "barrier_eV": {"count": 2, "mean": {"r²SCAN": 0.09, "PBEsol": 0.08, "RPBE": 0.08}, "r²SCAN's_range": [0.07, 0.12], "r²SCAN's_standard_error": 0.02, "methods'_agreement_beyond_0.05_eV": {"on_each_member's_sign": {"agree": 1, "disagree": 0, "too_close_to_tell": 1}, "on_each_pair's_order": {"agree": 0, "disagree": 0, "too_close_to_tell": 1}}}, "activation_over_the_host's_own_atom_eV": {"count": 1, "mean": {"r²SCAN": -1.16, "PBEsol": -1.24, "RPBE": -0.96}, "methods'_agreement_beyond_0.05_eV": {"on_each_member's_sign": {"agree": 1, "disagree": 0}}}}}, "hops": [{"hop": 1, "cell": 1, "between_sites_of": "W", "barrier_eV": {"r²SCAN": 0.12, "PBEsol": 0.12, "RPBE": 0.15}, "end_over_start_eV": {"r²SCAN": -0.7, "PBEsol": -0.74, "RPBE": -0.57}, "substitution_energy_eV": {"r²SCAN": 1.78, "PBEsol": 2.05, "RPBE": 1.66}, "binding_to_the_vacancy_eV": {"r²SCAN": 0.41, "PBEsol": 0.5, "RPBE": 0.32}, "activation_over_the_host's_own_atom_eV": {"r²SCAN": -1.16, "PBEsol": -1.24, "RPBE": -0.96}, "barrier_of_the_host's_own_atom_eV": {"r²SCAN": 0.86, "PBEsol": 0.86, "RPBE": 0.79}, "vacancy's_formation_energy_with_no_guest_eV": {"PBEsol": 2.28, "RPBE": 1.37}, "log10_of_the_hop's_rate_per_s": {"100 °C": {"r²SCAN": 11.3, "PBEsol": 11.2, "RPBE": 10.9, "spread": 0.4}, "400 °C": {"r²SCAN": 12.3, "PBEsol": 12.2, "RPBE": 12.1, "spread": 0.2}}, "in_r²SCAN": {"with_no_vacancy": {"distance_from_the_site_Å": 0.2, "neighbours": {"N": {"count": 4, "shortest_Å": 2.24, "mean_Å": 2.39}, "W": {"count": 10, "shortest_Å": 2.8, "mean_Å": 3.05}}, "charge_e": 0.3, "volume_Å³": 14.4, "moment_μB": 0.0}, "at_the_start": {"neighbours": {"N": {"count": 5, "shortest_Å": 2.21, "mean_Å": 2.4}, "W": {"count": 10, "shortest_Å": 2.83, "mean_Å": 3.11}}, "charge_e": 0.4, "volume_Å³": 14.7, "moment_μB": 0.0, "atoms_near": "N 0.90 -0.63 -1.92; N 0.90 1.73 1.43; N -0.07 -0.83 2.28; N -1.80 0.58 -1.55; N -1.94 -1.50 0.51; W 2.42 -1.10 -0.95; W 1.41 -1.96 1.54; W -2.89 0.43 0.22; W 2.31 1.78 -0.38; W -1.01 2.49 -1.42; N 0.98 2.55 -1.50; W -0.50 -0.09 -3.08; W -0.92 2.36 1.87; N -2.05 2.43 0.32; W -1.88 -0.06 2.80; W 1.26 0.46 3.11; N -1.45 -1.94 -2.46; W -1.32 -2.74 1.65; N 1.76 -3.01 -0.20"}, "at_the_top": {"neighbours": {"N": {"count": 4, "shortest_Å": 2.15, "mean_Å": 2.3}, "W": {"count": 8, "shortest_Å": 2.72, "mean_Å": 3.11}}, "charge_e": 0.47, "volume_Å³": 15.2, "moment_μB": 0.0, "atoms_near": "N 1.16 0.05 -1.80; N -1.85 -0.92 0.79; N -1.56 1.20 -1.34; N 0.11 -0.21 2.45; W 1.61 -1.35 1.73; W 2.63 -0.48 -0.76; N -1.26 -1.31 -2.25; N 1.04 2.30 1.47; W -2.72 1.04 0.40; W -0.30 0.59 -2.91; N 1.97 -2.40 0.00; W -1.17 -2.18 1.90; W 2.46 2.39 -0.18; W -1.71 0.54 2.96; W -0.83 3.13 -1.25; N -1.83 3.01 0.52; N 1.13 3.14 -1.33"}, "moving_most_across_the_top": "the guest", "at_the_end": {"neighbours": {"N": {"count": 4, "shortest_Å": 2.19, "mean_Å": 2.29}, "W": {"count": 10, "shortest_Å": 2.72, "mean_Å": 3.26}}, "charge_e": 0.51, "volume_Å³": 15.3, "moment_μB": 0.0}, "jump_Å": 2.34, "neighbours_left_behind": 9, "other_atoms_that_moved_over_1_Å": [], "band": [[0.0, 0.0], [0.2, 0.02], [0.5, 0.08], [0.7, 0.09], [0.8, 0.08], [1.2, -0.09], [1.6, -0.25], [1.8, -0.42], [2.1, -0.57], [2.3, -0.64], [2.3, -0.68]], "moved_with_spin": false, "rise_in_the_cell's_pressure_from_start_to_top_GPa": -0.1, "estimated_change_at_a_relaxed_volume_eV": {"barrier": 0.0}}}, {"hop": 2, "cell": 1, "between_sites_of": "W", "no_barrier": "From both sites the guest relaxed to within 1 Å of one place, so it makes no hop between them.", "substitution_energy_eV": {"r²SCAN": 2.02, "PBEsol": 2.14}, "binding_to_the_vacancy_eV": {"r²SCAN": -0.14, "PBEsol": -0.11, "RPBE": -0.17}, "barrier_of_the_host's_own_atom_eV": {"r²SCAN": 0.85, "PBEsol": 0.78, "RPBE": 0.73}, "vacancy's_formation_energy_with_no_guest_eV": {"r²SCAN": 1.59, "PBEsol": 1.97, "RPBE": 1.27}, "in_r²SCAN": {"with_no_vacancy": {"distance_from_the_site_Å": 0.7, "neighbours": {"N": {"count": 4, "shortest_Å": 2.41, "mean_Å": 2.48}, "W": {"count": 6, "shortest_Å": 2.59, "mean_Å": 2.83}}, "charge_e": 0.05, "volume_Å³": 16.8, "moment_μB": 0.0}, "at_the_start": {"neighbours": {"N": {"count": 4, "shortest_Å": 2.2, "mean_Å": 2.41}, "W": {"count": 4, "shortest_Å": 2.79, "mean_Å": 2.85}}, "charge_e": 0.29, "volume_Å³": 16.9, "moment_μB": 0.0, "atoms_near": "N -0.44 -1.33 1.70; N -0.44 -1.63 -1.49; N 1.84 0.34 1.77; N -2.54 0.49 0.09; W -0.62 -0.10 -2.72; W 2.60 1.18 0.10; W 0.86 2.06 1.80; W -0.06 2.77 -0.77; N -0.94 2.83 1.20; N 3.11 -0.73 -0.72; N -0.14 2.13 -2.63; W -0.55 -3.21 1.36; W -2.63 2.38 0.18; W 1.77 0.99 -2.95; N 1.80 3.09 0.12; N -2.51 -2.58 0.11"}}}, {"hop": 3, "cell": 2, "between_sites_of": "W", "left_the_site": "With no vacancy beside it, the guest slid 1.0 Å off the site.", "no_binding": "The guest's places with and without the vacancy are 1.7 Å apart, so the difference between two sites might count as binding.", "doubts": ["At the start, the guest lies over 1 Å from its place in the hop of the host's own atom."], "barrier_eV": {"r²SCAN": 0.07, "PBEsol": 0.04, "RPBE": 0.01}, "end_over_start_eV": {"r²SCAN": -0.14, "PBEsol": -0.3, "RPBE": -0.25}, "substitution_energy_eV": {"r²SCAN": 1.86, "PBEsol": 1.98, "RPBE": 1.9}, "barrier_of_the_host's_own_atom_eV": {"r²SCAN": 1.75, "PBEsol": 1.77, "RPBE": 1.7}, "vacancy's_formation_energy_with_no_guest_eV": {"r²SCAN": 1.21, "PBEsol": 1.61, "RPBE": 0.85}, "log10_of_the_hop's_rate_per_s": {"100 °C": {"r²SCAN": 12.0, "PBEsol": 12.3, "RPBE": 12.8, "spread": 0.8}, "400 °C": {"r²SCAN": 12.6, "PBEsol": 12.8, "RPBE": 13.1, "spread": 0.5}}, "in_r²SCAN": {"with_no_vacancy": {"distance_from_the_site_Å": 1.0, "neighbours": {"N": {"count": 3, "shortest_Å": 2.12, "mean_Å": 2.17}, "W": {"count": 6, "shortest_Å": 2.82, "mean_Å": 3.03}}, "charge_e": 0.53, "volume_Å³": 15.1, "moment_μB": 0.0}, "at_the_start": {"neighbours": {"N": {"count": 4, "shortest_Å": 2.17, "mean_Å": 2.34}, "W": {"count": 6, "shortest_Å": 2.86, "mean_Å": 3.17}}, "charge_e": 0.54, "volume_Å³": 17.0, "moment_μB": 0.0, "atoms_near": "N -1.69 0.81 1.09; N 1.31 1.80 0.61; N 0.16 0.43 -2.40; N 1.97 -0.83 1.20; W 0.91 -1.43 -2.30; N -2.19 -1.89 0.17; W 1.76 -2.31 -0.06; W -2.60 -0.57 1.59; N -1.29 -1.54 -2.41; N 0.24 -3.19 0.56; W -0.96 -3.00 -1.03; W 3.06 0.95 0.97; W -1.75 0.57 -2.97; N 2.72 -0.53 -2.22"}, "at_the_top": {"neighbours": {"N": {"count": 3, "shortest_Å": 2.1, "mean_Å": 2.18}, "W": {"count": 6, "shortest_Å": 2.93, "mean_Å": 3.24}}, "charge_e": 0.58, "volume_Å³": 17.1, "moment_μB": 0.0, "atoms_near": "N -1.45 0.18 1.50; N 0.34 -0.04 -2.17; N 1.46 1.39 0.99; N 2.09 -1.23 1.55; W 1.07 -1.90 -1.96; W -1.60 0.13 -2.60; N -1.09 -2.00 -2.05; N -2.06 -2.37 0.50; W 1.07 1.65 -2.65; W 1.88 -2.72 0.32; N -1.54 2.95 0.09; W -2.46 -1.12 1.98; N -3.20 -0.10 -1.26; W 3.19 0.51 1.35; N 2.84 -0.94 -1.85"}, "moving_most_across_the_top": "the guest", "at_the_end": {"neighbours": {"N": {"count": 4, "shortest_Å": 2.1, "mean_Å": 2.26}, "W": {"count": 6, "shortest_Å": 2.88, "mean_Å": 3.06}}, "charge_e": 0.49, "volume_Å³": 16.2, "moment_μB": 0.0}, "jump_Å": 1.58, "neighbours_left_behind": 6, "other_atoms_that_moved_over_1_Å": [], "band": [[0.0, 0.0], [0.1, 0.01], [0.3, 0.04], [0.5, 0.07], [0.6, 0.07], [0.7, 0.07], [1.0, 0.01], [1.2, -0.05], [1.4, -0.13], [1.6, -0.16]], "moved_with_spin": false, "rise_in_the_cell's_pressure_from_start_to_top_GPa": 0.47, "estimated_change_at_a_relaxed_volume_eV": {"barrier": 0.0}}}, {"hop": 4, "cell": 3, "between_sites_of": "W", "no_barrier": "From both sites the guest relaxed to within 1 Å of one place, so it makes no hop between them.", "no_binding": "The guest's places with and without the vacancy are 2.3 Å apart, so the difference between two sites would count as binding.", "doubts": ["At the start, the guest lies over 1 Å from its place in the hop of the host's own atom."], "substitution_energy_eV": {"r²SCAN": 3.12, "PBEsol": 3.27, "RPBE": 2.9}, "barrier_of_the_host's_own_atom_eV": {"r²SCAN": 1.4, "PBEsol": 1.37, "RPBE": 1.48}, "vacancy's_formation_energy_with_no_guest_eV": {"r²SCAN": 0.33, "PBEsol": 0.96, "RPBE": -0.12}, "in_r²SCAN": {"with_no_vacancy": {"distance_from_the_site_Å": 0.4, "neighbours": {"N": {"count": 4, "shortest_Å": 2.08, "mean_Å": 2.29}, "W": {"count": 7, "shortest_Å": 2.68, "mean_Å": 2.99}}, "charge_e": 0.43, "volume_Å³": 14.4, "moment_μB": 0.0}, "at_the_start": {"neighbours": {"N": {"count": 5, "shortest_Å": 2.3, "mean_Å": 2.37}, "W": {"count": 8, "shortest_Å": 2.88, "mean_Å": 3.23}}, "charge_e": 0.64, "volume_Å³": 14.8, "moment_μB": 0.0, "atoms_near": "N -2.13 0.76 -0.45; N 0.49 1.94 1.18; N 0.94 1.48 -1.56; N 0.86 -2.21 0.25; N 1.11 -0.43 2.21; N -1.78 -1.07 1.68; N -0.98 -1.59 -1.97; W 0.38 -0.25 -2.85; W -0.09 -1.96 2.22; W -2.33 -0.03 -2.20; W 0.38 3.27 -0.28; W 2.22 1.34 2.12; W 2.63 -1.72 1.18; W 2.86 0.93 -1.52; W 0.43 -2.94 -1.70; W -3.41 0.15 1.07"}}}], "run_times": ["r²SCAN relaxations and elastic bands in our DFT code, for a hop into a vacancy, 4 runs (111 atoms): 33 to 55 s each on one H200.", "searches for lower electronic states, and single points in r²SCAN, PBEsol and RPBE, in our DFT code, 9 runs (111 to 112 atoms): 28 to 101 s each on one H200.", "a search for paths on the learned potential PET-MAD-S 1.6, 4 runs (111 atoms): 88 to 762 s each on 4 vCPUs (AMD EPYC).", "r²SCAN relaxations and elastic bands in our DFT code, for a hop into a vacancy, 4 runs (111 atoms): 235 to 481 s each on 16 vCPUs (AMD EPYC).", "r²SCAN relaxations in our DFT code, of a guest on the host's site, 4 runs (112 atoms): 163 to 239 s each on 8 vCPUs (AMD EPYC).", "searches for lower electronic states, and single points in r²SCAN, PBEsol and RPBE, in our DFT code, 4 runs (112 atoms): 759 to 891 s each on 16 vCPUs (AMD EPYC).", "r²SCAN relaxation of an element's crystal in our DFT code, 2 runs (1 atoms): 8 to 9 s each on 8 vCPUs (AMD EPYC).", "PBEsol relaxation of an element's crystal in our DFT code, 2 runs (1 atoms): 6 to 7 s each on 8 vCPUs (AMD EPYC).", "RPBE relaxation of an element's crystal in our DFT code, 2 runs (1 atoms): 7 to 8 s each on 8 vCPUs (AMD EPYC).", "searches for lower electronic states, and single points in r²SCAN, PBEsol and RPBE, in our DFT code, 2 runs (112 atoms): 30 to 36 s each on one H100."]}